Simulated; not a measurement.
{"formula": "Dy3AgGeS7", "space_group": "P6_3", "property": "point defect", "of": {"defect": "Ag vacancy"}, "method": {"name": "HSE06 supercell at one k-point, with the atoms held where r²SCAN left them after a search in PBEsol, and corrected for its size", "program": "VASP 6.6.1, with our DFT code for the band gap and the permittivities, and pydefect 0.10.1 for the correction", "known_error": "This sort of defect wasn't checked systematically, but donors' levels deeper than 0.1 eV were 0.3 eV from measured ones on average, and anion vacancies' 0.5 eV; it binds localised holes less deeply than our study in r²SCAN, by up to 2 eV in the widest gaps."}, "notes": ["Charges from +1 to −1 were calculated, in a supercell of 48 atoms whose images lie 10.0 Å apart. There, at one mean-value k-point, away from Γ, VASP relaxed eleven defect structures with PBEsol, and then, with r²SCAN, the best at each charge that the defect held. A relaxation stops, often at its first step in the second functional, once it is predicted to gain under 4 meV more in the first or 8 meV in the second, and that gain is counted. One that runs out of steps may have up to 50 meV left. The size correction (after Kumagai and Oba) uses a static permittivity of 15.8 to 16.3 by axis.", "Only the nearest neighbours are listed, so longer bonds may be left out.", "The remaining notes are on the crystal's structure and ground state.", "Dy is calculated as trivalent, with its 4f electrons held in the core, so their moment and levels are left out. Its PAW file is pslibrary's, regenerated with an added f projector that was set by agreement with VASP.", "r²SCAN puts Cu's and Ag's filled d levels too high, so such a compound's gap is typically 0.6 to 1.1 eV too narrow, and can close."], "caution": "Some of these results are doubtful; see the notes after them.", "structure": {"cell": {"a": 9.981, "c": 5.774}, "sites": [["Ag", "2a", 0, 0, 0], ["Dy", "6c", 0.1332, 0.361, 0.3978], ["Ge", "2b", "1/3", "2/3", 0.813], ["S", "2b", "1/3", "2/3", 0.1919], ["S", "6c", 0.107, 0.275, 0.9366], ["S", "6c", 0.1016, 0.5807, 0.6514]], "relaxed_in": "r²SCAN", "starting_structure": "a guess, made by putting other elements into another crystal's structure, and relaxing or resizing it with learned potentials"}, "values": {"host_band_gap_eV": 2.92, "stable_charges": [1, 0, -1], "transition_levels": [{"charges": "+1/0", "above_valence_band_eV": 0.33, "below_conduction_band_eV": 2.6}, {"charges": "0/-1", "above_valence_band_eV": 0.69, "below_conduction_band_eV": 2.24}]}, "ground_state": {"method": "r²SCAN", "program": "our DFT code", "energy_above_hull_meV_per_atom": 10, "magnetic_order_without_4f_moments": "none"}, "notes_on_the_results": {"notes": ["VASP then ran HSE06 on four of the defect's structures and on the perfect cell, with the atoms held. Those are the states that were stable in r²SCAN or might become so, and the hybrid hasn't tested any other charge. The valence-band top is the perfect cell's highest level, moved by r²SCAN's step from its k-point to the true top, and the gap of 2.9 eV is HSE06's by our DFT code. The 4f electrons of Dy are held in the core, so any band edge, level or trapping that they would bring is left out.", "As the Fermi level rises through the gap, the defect's charge goes from +1 to 0, then −1. (+1/0) lies 0.33 eV above the valence-band top and 2.60 eV below the conduction-band bottom. (0/−1) lies 0.69 eV above the valence-band top and 2.24 eV below the conduction-band bottom.", "Counting from the valence-band top, the study from r²SCAN's energies, in the same gap, has (+1/0) unsettled at 0.40 eV; (0/−1) at 0.85 eV. That study's energy at a charge of 0 isn't plain r²SCAN's, whose self-interaction tends to spread a carrier. The trapped hole's energy is taken from its orbital, as calculated in the same structure without that carrier.", "At a charge of −1, its 3 nearest S (at first 2.42 Å away) move about 0.15 Å inwards, and its 2 nearest Ag (at first 2.89 Å away) move about 0.15 Å inwards. At a charge of 0, with one unpaired electron and 83% of the atoms' spin on one Ag and four S, one Ag atom nearby moves 1.2 Å, to lie between two empty sites, and then has 6 S at 2.53 to 2.87 Å. At a charge of +1, one Ag atom nearby moves 1.1 Å, to lie between two empty sites, and then has 6 S at 2.43 to 2.94 Å.", "With self-interaction taken out, the study in r²SCAN traps a hole 0.85 eV from the valence-band top, at a charge of 0. Methods can differ by half an eV or more on such a carrier, even on one structure.", "In r²SCAN another spin lay about as low at a charge of +1. The hybrid wasn't run with that spin, so such a charge may be more stable than it seems here.", "HSE06 often makes so wide a gap too narrow, by a few tenths of an eV or, in the widest, by over 2 eV, so levels may lie further from one edge or both than is given, and one just inside the true gap may be missed."]}, "run_times": {"this_property": ["Our DFT code, r²SCAN single point (24 atoms, 36 k-points): 14 s on 4 vCPUs (AMD EPYC).", "Our DFT code, HSE06 single point with band energies (24 atoms, 36 k-points, bands at 4 k-points): 11 min on 16 vCPUs (Intel Xeon).", "Our DFT code, r²SCAN single point with band energies (24 atoms, 45 k-points, bands at 4 k-points): 22 s on 4 vCPUs (AMD EPYC).", "Our DFT code, r²SCAN DFPT Γ-point phonons, permittivity and Born charges with their ground state (24 atoms, 45 k-points, 288-point k-mesh for the field's response in a reduced basis): 26 min on 16 vCPUs (Intel Xeon).", "pydefect, finite-size charge corrections, 20 runs: 2 to 3 s each on 4 vCPUs (AMD EPYC), summing to 49 s.", "Its runs, timed or not, include those on the perfect crystal, and the semilocal search for the defect's structures."]}}